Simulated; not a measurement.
{"material": "amorphous SiO₂/largely crystalline HfO₂ with an oxide layer of 50% Dy and 50% Ra, at 3.6×10¹⁴ cations/cm²", "family": "thinner and thicker dipole layers between amorphous silica and largely crystalline hafnia", "design": {"dopant": "Ra", "codopant": "Dy", "share": 50, "cations": 4}, "added_cations_1e14_per_cm2": {"Dy": 1.81, "Ra": 1.81}, "method": "Learned potentials made this structure. NEP89 quenched the two films, and PET-MAD relaxed them, and then, with every mass set to 25 u, melted the middle of the stack at 5000 K, held it at 3200 K for 4.5 ps, cooled it to 1400 K in 9 ps and then to 100 K, and relaxed it. r²SCAN in our DFT code at 500 eV (PAW, Γ point, dipole correction) then relaxed it for up to 12 steps, towards 0.12 eV/Å. Atoms tagged 0 stayed where the potentials put them, and those tagged 2 moved as one body. The undoped stacks' and crystalline oxides' values were calculated beforehand in our DFT code, with the same PAW files. A threshold shift is the vacuum step of a blank, which is the same stack with a layer of HfO₂, less this stack's. The learned potential is poor for open 4f shells, so it melted Y in place of Dy, and only the DFT relaxation tells the two apart. There Dy is trivalent, with its 4f electrons held in the core, so their levels are left out of the gap. The blank's layer has as many cations as this one. What HSE06 adds to the blank is taken from a blank with eight. No cell was tested for whether bonds still join the silica to the hafnia.", "check_against_measurements": "At this dose the method failed its check. With La, Al and Y, mean shifts from the blank were 0.165 V off, where predicting no shift gives 0.166, though the three came out in the measured order. From the stack with no layer, which wasn't the check's zero, they were 0.05 V off. The measured values were interpolated or scaled from other doses, and the other elements and quantities are unchecked at this one. Measured with Dy alone, in other stacks: about −0.25 V from a 1 nm cap, of which an unknown share reached the interface (Van Elshocht et al., Journal of Vacuum Science and Technology B 27, 209, 2009). No measured shift was compared for Ra.", "limits": "There is no silicon channel, gate metal or fixed charge, and the layer was put at the interface by hand. The potentials have no explicit long-range electrostatics. PET-MAD's energies favour large dipoles more than r²SCAN's do, so it probably exaggerates differences between layers. The slab's free faces can set its gap. The melt's height is fixed by an assumed volume for each oxide, which the added thickness mostly repeats.", "note": "This is one small glass. Its step scatters from glass to glass by 0.6 to 1.2 V, depending on the layer, so only the mean of many is a prediction. A state's shares are as our DFT code divides it among the atoms, and another division would give other shares.", "caution": "Some of these results are doubtful; see the notes after them.", "zero_of_the_shifts": "The blank only adds HfO₂ to HfO₂, which should shift nothing, yet its vacuum step lies 0.21 ± 0.05 V from that of the stack with no layer, for an unknown cause. So the zero of these shifts is unsure by about that much, and those from the blank were mostly more negative than the measured ones.", "threshold_shift_of_all_cells_V": {"mean": -0.518, "standard_error": 0.079, "cells": 128, "mean_from_the_stack_with_no_layer": -0.305}, "r2SCAN": {"vacuum_step_hafnia_less_silica_eV": -0.083, "slab_gap_eV": 3.138, "highest_filled_state_shares": {"O": 0.94, "Si": 0.0, "Hf": 0.05, "Dy": 0.0, "Ra": 0.01}, "lowest_empty_state_shares": {"O": 0.5, "Si": 0.13, "Hf": 0.02, "Dy": 0.29, "Ra": 0.06}, "threshold_shift_V": -1.146, "largest_force_left_eV_per_angstrom": 0.076, "dopants": {"Dy": {"effective_coordination_number": 4.3, "oxygen_bond_angstrom": 2.193, "share_of_its_oxygens_on_Si": 0.89, "share_of_its_oxygens_on_Hf": 0.33}, "Ra": {"effective_coordination_number": 5.39, "oxygen_bond_angstrom": 2.814, "share_of_its_oxygens_on_Si": 0.5, "share_of_its_oxygens_on_Hf": 0.58}}, "Si_O_Si_bridges": 43, "oxygens_on_one_Si": 10, "O_O_bonds": 0}, "structure_from_the_learned_potentials": {"cell_angstrom": [10.5, 10.5, 28.0], "elements": "O Si Si O O O Si O O O O Si O Si Si O Si Si O O O Si Si O O O O O O O O O Si O O O Si Si O O O Si O O O O Si O Si O Si O O O O Si O O Si Si O O Si Si O O Si O Si O O O Hf O O Hf O O Hf O O O Hf Hf Hf O O Hf O O Hf O O Hf O O O Hf O O O O O O Hf Hf O O O O O O O O O O O Hf Hf O O O O O O Hf Hf O O Hf O O Hf Hf Hf O O O O Hf O Hf Hf Hf O Dy Dy O Ra O O Ra O", "tags": "110111100111101011111011101101111001010000000011000001100111110010010000122122112221122122111222111111122111211212221221112122122211222221111221111111111", "positions_angstrom": [[1.645, 2.669, 9.537], [1.529, 7.814, 9.352], [0.545, 3.571, 8.755], [9.416, 1.389, 10.45], [10.372, 4.502, 9.891], [6.392, 5.977, 12.3], [5.366, 2.212, 11.548], [4.433, 6.752, 5.168], [5.133, 9.379, 5.664], [10.136, 9.67, 10.503], [4.839, 5.478, 9.407], [9.794, 5.883, 10.451], [1.35, 1.196, 11.683], [8.955, 9.348, 6.804], [5.413, 9.966, 12.928], [5.259, 4.156, 5.224], [6.301, 9.516, 15.551], [8.736, 4.14, 15.142], [9.616, 4.008, 16.571], [5.774, 1.59, 10.103], [7.12, 4.384, 9.938], [8.358, 6.497, 8.058], [3.616, 9.684, 10.628], [8.788, 5.457, 11.732], [3.731, 2.601, 11.456], [4.256, 7.725, 7.605], [8.693, 6.67, 9.587], [0.448, 7.048, 10.381], [6.817, 6.023, 7.981], [5.628, 1.07, 12.664], [9.458, 3.339, 13.96], [5.058, 9.836, 14.522], [5.954, 0.144, 9.354], [9.848, 2.943, 7.78], [9.446, 10.3, 8.018], [3.922, 9.684, 12.234], [4.066, 5.213, 5.602], [2.463, 1.857, 10.668], [5.896, 3.523, 7.634], [5.955, 1.586, 5.708], [10.474, 4.151, 5.491], [6.244, 3.152, 6.088], [1.408, 8.662, 7.841], [2.59, 8.597, 5.6], [10.284, 9.016, 5.879], [8.441, 7.936, 7.378], [7.149, 4.803, 11.517], [9.867, 0.112, 12.984], [6.064, 0.06, 6.322], [7.864, 3.404, 5.902], [1.165, 8.214, 6.308], [2.559, 4.74, 5.154], [1.379, 4.453, 7.657], [7.486, 10.198, 9.591], [3.166, 0.59, 9.969], [1.242, 4.994, 6.106], [0.971, 6.608, 6.137], [2.447, 6.517, 9.067], [10.359, 0.495, 11.526], [9.066, 0.026, 9.557], [6.653, 9.034, 12.616], [6.317, 3.446, 12.071], [9.262, 3.897, 6.566], [3.867, 6.323, 8.395], [5.077, 9.428, 9.996], [5.434, 0.229, 7.822], [4.122, 8.143, 6.007], [2.393, 8.697, 10.389], [6.134, 4.733, 8.695], [9.126, 5.378, 7.208], [7.634, 10.082, 6.165], [3.843, 5.244, 7.201], [3.775, 2.395, 17.739], [5.576, 7.687, 21.029], [5.574, 10.411, 20.836], [0.466, 2.312, 17.254], [9.075, 7.687, 21.028], [7.327, 5.201, 22.791], [0.294, 7.664, 17.686], [7.409, 3.79, 18.51], [9.078, 10.41, 20.836], [0.324, 2.76, 22.841], [9.075, 3.908, 22.418], [9.13, 4.915, 18.618], [7.062, 2.198, 17.256], [3.824, 5.202, 22.791], [9.073, 2.436, 21.028], [3.697, 7.507, 17.259], [3.824, 8.009, 22.843], [7.325, 2.759, 22.846], [9.071, 10.323, 18.667], [0.379, 1.063, 19.028], [5.673, 6.386, 17.2], [9.076, 9.157, 22.419], [0.326, 8.009, 22.842], [0.326, 10.452, 22.793], [2.198, 3.559, 17.112], [2.054, 4.924, 18.718], [3.816, 7.28, 15.361], [8.092, 5.572, 14.721], [7.326, 6.28, 19.159], [7.316, 9.034, 18.886], [9.202, 8.947, 17.143], [0.324, 5.202, 22.791], [2.076, 3.907, 22.417], [7.422, 7.6, 17.481], [1.9, 8.854, 17.029], [3.827, 9.035, 18.758], [7.325, 10.45, 22.793], [3.812, 3.79, 19.153], [7.477, 3.071, 15.482], [9.077, 5.161, 20.833], [3.81, 1.027, 19.276], [2.076, 10.41, 20.836], [5.576, 5.161, 20.835], [5.576, 2.436, 21.03], [7.246, 1.042, 19.129], [5.576, 3.908, 22.418], [7.325, 6.572, 21.317], [0.307, 6.301, 19.221], [2.293, 1.017, 17.218], [9.106, 6.46, 17.292], [2.076, 2.436, 21.028], [1.954, 6.358, 17.288], [3.825, 2.76, 22.844], [3.825, 1.321, 21.319], [5.574, 4.985, 18.699], [7.326, 8.009, 22.845], [2.074, 5.161, 20.834], [2.076, 9.157, 22.418], [0.293, 3.783, 18.842], [3.853, 6.28, 19.078], [0.324, 6.571, 21.316], [5.576, 9.158, 22.419], [0.324, 1.321, 21.318], [2.075, 7.688, 21.026], [3.825, 10.451, 22.794], [0.43, 1.376, 15.486], [5.345, 1.096, 17.273], [2.085, 10.165, 18.729], [7.152, 8.131, 15.258], [7.324, 1.322, 21.319], [3.825, 6.572, 21.317], [5.541, 10.182, 18.755], [7.26, 0.293, 15.629], [9.006, 1.319, 14.617], [7.791, 7.277, 13.326], [5.634, 9.01, 16.965], [2.166, 10.116, 14.734], [8.998, 1.416, 17.303], [5.292, 3.635, 17.067], [5.094, 5.146, 14.77], [0.337, 9.052, 19.104]]}, "structure_after_r2SCAN": {"cell_angstrom": [10.5, 10.5, 28.0], "elements": "O Si Si O O O Si O O O O Si O Si Si O Si Si O O O Si Si O O O O O O O O O Si O O O Si Si O O O Si O O O O Si O Si O Si O O O O Si O O Si Si O O Si Si O O Si O Si O O O Hf O O Hf O O Hf O O O Hf Hf Hf O O Hf O O Hf O O Hf O O O Hf O O O O O O Hf Hf O O O O O O O O O O O Hf Hf O O O O O O Hf Hf O O Hf O O Hf Hf Hf O O O O Hf O Hf Hf Hf O Dy Dy O Ra O O Ra O", "tags": "110111100111101011111011101101111001010000000011000001100111110010010000122122112221122122111222111111122111211212221221112122122211222221111221111111111", "positions_angstrom": [[1.633, 2.68, 9.527], [1.515, 7.789, 9.34], [0.545, 3.571, 8.755], [9.361, 1.46, 10.372], [10.364, 4.514, 9.875], [6.353, 6.012, 12.244], [5.32, 2.239, 11.538], [4.433, 6.752, 5.168], [5.133, 9.379, 5.664], [10.062, 9.738, 10.561], [4.838, 5.482, 9.4], [9.766, 5.878, 10.459], [1.264, 1.254, 11.686], [8.955, 9.348, 6.804], [5.215, 10.037, 12.959], [5.259, 4.156, 5.224], [6.019, 9.619, 15.576], [8.411, 4.254, 15.177], [9.283, 4.114, 16.594], [5.73, 1.595, 10.097], [7.119, 4.385, 9.933], [8.358, 6.497, 8.058], [3.543, 9.714, 10.614], [8.766, 5.439, 11.722], [3.681, 2.6, 11.43], [4.256, 7.725, 7.605], [8.684, 6.675, 9.582], [0.426, 7.047, 10.364], [6.817, 6.023, 7.981], [5.551, 1.11, 12.666], [9.106, 3.473, 13.96], [4.794, 9.952, 14.528], [5.919, 0.146, 9.368], [9.848, 2.943, 7.78], [9.446, 10.3, 8.018], [3.751, 9.79, 12.222], [4.066, 5.213, 5.602], [2.409, 1.857, 10.672], [5.896, 3.523, 7.634], [5.955, 1.586, 5.708], [10.474, 4.151, 5.491], [6.244, 3.152, 6.088], [1.408, 8.662, 7.841], [2.59, 8.597, 5.6], [10.284, 9.016, 5.879], [8.441, 7.936, 7.378], [7.13, 4.814, 11.522], [9.669, 0.303, 12.967], [6.064, 0.06, 6.322], [7.864, 3.404, 5.902], [1.165, 8.214, 6.308], [2.559, 4.74, 5.154], [1.379, 4.453, 7.657], [7.456, 10.201, 9.577], [3.063, 0.593, 9.926], [1.242, 4.994, 6.106], [0.971, 6.608, 6.137], [2.438, 6.5, 9.049], [10.247, 0.611, 11.532], [9.031, 0.052, 9.55], [6.421, 9.064, 12.642], [6.273, 3.465, 12.042], [9.262, 3.897, 6.566], [3.867, 6.323, 8.395], [5.016, 9.454, 10.01], [5.434, 0.229, 7.822], [4.122, 8.143, 6.007], [2.374, 8.676, 10.36], [6.134, 4.733, 8.695], [9.126, 5.378, 7.208], [7.634, 10.082, 6.165], [3.843, 5.244, 7.201], [3.423, 2.523, 17.785], [5.206, 7.788, 21.07], [5.205, 10.512, 20.876], [0.117, 2.409, 17.287], [8.706, 7.788, 21.068], [6.958, 5.302, 22.831], [-0.078, 7.782, 17.752], [7.049, 3.914, 18.544], [8.708, 10.511, 20.877], [-0.045, 2.861, 22.881], [8.706, 4.009, 22.458], [8.774, 5.022, 18.67], [6.72, 2.342, 17.281], [3.455, 5.302, 22.831], [8.704, 2.537, 21.068], [3.29, 7.625, 17.302], [3.455, 8.11, 22.883], [6.955, 2.86, 22.886], [8.704, 10.443, 18.715], [0.024, 1.168, 19.061], [5.29, 6.528, 17.255], [8.707, 9.258, 22.46], [-0.044, 8.11, 22.882], [-0.043, 10.553, 22.833], [1.83, 3.673, 17.177], [1.68, 5.028, 18.764], [3.425, 7.509, 15.403], [7.82, 5.706, 14.768], [6.95, 6.393, 19.203], [6.954, 9.146, 18.965], [8.818, 9.061, 17.208], [-0.045, 5.303, 22.831], [1.706, 4.008, 22.458], [7.052, 7.716, 17.555], [1.519, 8.966, 17.096], [3.483, 9.16, 18.756], [6.956, 10.551, 22.833], [3.452, 3.898, 19.206], [7.13, 3.22, 15.504], [8.708, 5.262, 20.874], [3.453, 1.139, 19.309], [1.707, 10.511, 20.876], [5.206, 5.262, 20.875], [5.206, 2.537, 21.07], [6.884, 1.163, 19.16], [5.206, 4.009, 22.458], [6.955, 6.673, 21.357], [-0.06, 6.405, 19.265], [1.949, 1.131, 17.251], [8.74, 6.568, 17.345], [1.706, 2.537, 21.068], [1.571, 6.458, 17.335], [3.456, 2.861, 22.884], [3.456, 1.422, 21.359], [5.199, 5.11, 18.732], [6.956, 8.11, 22.885], [1.705, 5.262, 20.875], [1.706, 9.258, 22.459], [-0.081, 3.886, 18.89], [3.474, 6.385, 19.119], [-0.045, 6.672, 21.357], [5.207, 9.259, 22.46], [-0.046, 1.422, 21.358], [1.705, 7.789, 21.066], [3.456, 10.552, 22.834], [0.077, 1.494, 15.516], [5.009, 1.23, 17.304], [1.725, 10.281, 18.761], [6.821, 8.205, 15.273], [6.955, 1.423, 21.359], [3.455, 6.673, 21.357], [5.192, 10.312, 18.789], [6.972, 0.398, 15.621], [8.7, 1.448, 14.601], [7.582, 7.366, 13.377], [5.363, 9.158, 17.0], [1.928, 10.226, 14.811], [8.641, 1.538, 17.35], [4.931, 3.775, 17.104], [4.878, 5.37, 14.839], [-0.036, 9.165, 19.161]]}, "notes_on_the_results": {"known_limit": "Where our DFT code holds a lanthanide's 4f shell in the core, it uses pslibrary's PAW files with an added f projector. That projector was set by agreement with VASP, so a repeat in VASP isn't wholly independent. "}, "run_times": ["melt and quench of 2 cells with the learned potential PET-MAD, 64 runs (153 atoms): 2,595 to 5,361 s each on 4 vCPUs (AMD EPYC, Intel Xeon).", "r²SCAN relaxation in our DFT code, 128 runs (153 atoms): 208 to 2,687 s each on 16 vCPUs (AMD EPYC, Intel Xeon).", "HSE06 single point in our DFT code, 4 runs (153 atoms): 413 to 945 s each on 16 vCPUs (AMD EPYC, Intel Xeon)."]}